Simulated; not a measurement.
{"material": "amorphous Ge₁₅Sb₁₃Te₇₂", "nominal_atomic_percent": {"Ge": 15.0, "Sb": 13.0, "Te": 72.0}, "how_its_cells_were_made": "A learned potential (a NEP) cooled 6 melts of about 100 atoms (starting temperature 1200 K) at 0.7 K/ps, under 0.3 GPa, and another, PET-MAD, annealed them. VASP, in r²SCAN+rVV10 without spin, then relaxed each glass's atoms and volume at 0 K. The melts were cooled under a load, which was chosen to bring six trial glasses near their measured densities. So fast a quench leaves more disorder than a real glass has, and the composition may really crystallise or unmix.", "cell": "Number 2 of 6. One cell's values scatter about the glass's.", "atoms_in_the_cell": {"Ge": 15, "Sb": 14, "Te": 74}, "structure": {"method": "A learned potential's quench, last relaxed in r²SCAN+rVV10 by our DFT code.", "cubic_cell_side_angstrom": 15.318, "positions_angstrom": {"Ge": [[8.95, 6.76, 7.78], [0.73, 7.04, 4.19], [4.73, 3.36, 7.82], [3.69, 8.98, 3.07], [15.31, 2.17, 14.66], [13.19, 13.93, 7.26], [0.72, 1.89, 3.02], [8.89, 11.99, 10.72], [9.5, 8.47, 12.8], [13.56, 11.13, 2.22], [13.05, 13.71, 14.82], [4.71, 12.86, 12.76], [2.52, 9.68, 6.46], [4.11, 0.91, 4.93], [4.19, 11.96, 8.43]], "Sb": [[7.52, 0.51, 13.79], [13.28, 9.83, 13.77], [3.85, 1.48, 12.18], [8.79, 5.22, 2.7], [1.75, 10.6, 10.83], [5.72, 6.21, 5.18], [5.69, 7.28, 0.46], [1.36, 11.86, 15.1], [11.24, 10.83, 5.41], [10.4, 3.33, 14.15], [10.51, 0.52, 11.09], [5.51, 12.72, 4.65], [4.23, 15.16, 0.82], [1.75, 5.9, 14.36]], "Te": [[10.24, 2.16, 5.57], [4.44, 6.3, 13.41], [9.6, 14.7, 5.51], [9.94, 8.0, 1.35], [4.57, 0.59, 7.61], [8.65, 2.69, 11.95], [13.09, 4.24, 2.27], [15.05, 9.4, 0.67], [13.53, 1.52, 2.3], [11.38, 7.34, 14.34], [6.99, 3.79, 4.58], [6.4, 6.35, 7.96], [3.6, 6.48, 2.3], [2.07, 2.7, 0.97], [11.27, 14.03, 3.36], [11.54, 9.61, 7.89], [13.9, 7.96, 5.59], [7.83, 9.84, 14.29], [0.89, 3.71, 4.84], [6.22, 0.1, 3.66], [6.63, 12.36, 7.8], [4.68, 10.37, 1.12], [1.99, 3.69, 8.46], [15.0, 9.68, 7.71], [13.89, 12.0, 5.58], [2.24, 6.68, 6.5], [11.63, 11.38, 0.23], [14.82, 13.69, 1.54], [13.96, 4.6, 14.95], [5.24, 2.23, 14.54], [12.73, 5.23, 7.45], [12.94, 4.19, 11.7], [13.4, 7.01, 11.26], [3.24, 5.48, 10.22], [12.24, 13.24, 10.79], [7.29, 4.94, 0.35], [0.4, 7.05, 8.62], [13.89, 1.01, 6.35], [1.1, 0.45, 7.34], [10.2, 5.9, 9.91], [1.86, 15.04, 4.16], [5.3, 3.59, 10.59], [6.34, 13.47, 15.2], [14.63, 13.5, 9.4], [3.01, 13.18, 10.43], [3.01, 10.16, 13.3], [8.18, 6.52, 11.66], [8.79, 9.34, 7.68], [7.63, 7.61, 3.67], [0.52, 7.83, 12.49], [12.01, 8.7, 3.46], [9.18, 1.84, 0.84], [12.29, 1.4, 13.09], [9.61, 13.69, 12.81], [6.78, 10.7, 11.84], [10.35, 5.54, 5.9], [3.85, 9.45, 9.18], [7.79, 11.56, 3.36], [7.43, 0.22, 7.91], [6.01, 15.0, 11.36], [3.45, 12.54, 2.43], [5.09, 9.57, 5.21], [8.83, 13.67, 1.9], [10.84, 10.16, 11.37], [2.5, 14.48, 13.93], [13.16, 3.06, 9.08], [14.79, 12.37, 13.02], [2.52, 12.45, 6.51], [1.41, 3.57, 12.74], [8.91, 2.56, 7.99], [10.69, 13.65, 8.04], [0.97, 1.43, 9.96], [3.71, 3.47, 4.46], [1.31, 9.72, 3.84]]}}, "density": {"method": "The volume that VASP's r²SCAN+rVV10 gave after the learned potential's quench.", "known_error": "It was about 4% under the measured density in 32 chalcogenide glasses and films.", "g_per_cm3": 5.65}, "thermal_conductivity": {"method": "Calculated by the harmonic theory of Allen and Feldman, in r²SCAN+rVV10 without spin, by our plane-wave PAW DFT code. That relaxed the cell's atoms again at its volume, to 0.003 eV/Å, and found its force constants by perturbation theory, at 300 eV and Γ. They were interpolated to 4×4×4 wavevectors. The long-ranged forces of the Born charges are left out in this cell, where the filled and empty levels at that k-point, which may be a defect's, lie within 0.5 eV, and the levels there are smeared by 0.05 eV. A mode's diffusivity sums its couplings to the others by the heat flux, and we gave that sum's delta function a Gaussian's standard deviation of 0.26 meV, which is four spacings of the lower half of the modes. The modes have Bose–Einstein statistics, and the structure is frozen at every temperature. Anharmonicity, the long free paths of sound waves, any electrons' heat and a film's interfaces are left out.", "known_error": "It usually reads low, and it failed its check on changes. For about 35 chalcogenide glasses and films at room temperature, it gave a median of about 0.75 of the measured value, and 0.6 to 1.15 for eight in ten. Most bulk selenides read about 0.7, as did Ge₂Sb₂Te₅, the best-measured film, while one laboratory's films and two Te-rich glasses mostly read high. It followed the changes among bulk Ge–Ga–Se glasses, but among like tellurides it did worse than assuming none. Other temperatures are unchecked, and many such glasses soften or crystallise below 600 K.", "cautions": ["Some of these results are doubtful; see the notes after them."], "at_300_k_w_per_m_k": 0.143, "along_x_y_and_z_at_300_k_w_per_m_k": [0.144, 0.136, 0.151], "by_temperature_w_per_m_k": {"100 K": 0.136, "150 K": 0.14, "200 K": 0.142, "250 K": 0.143, "300 K": 0.143, "400 K": 0.144, "500 K": 0.144, "600 K": 0.144}, "notes_on_the_results": {"cautions": ["In this cell, some interpolated modes away from Γ are imaginary, and are left out.", "In this cell, halving or doubling the Gaussian changes the value at 300 K by 12%.", "In this cell, halving or doubling the Gaussian changes the value at 100 K by 13%."]}}, "run_times": ["r²SCAN+rVV10 relaxation, perturbation theory and Allen–Feldman sums in our DFT code (103 atoms): 3,166 s on 16 vCPUs (AMD EPYC)."]}